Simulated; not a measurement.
{"formula": "Sr5Si3", "space_group": "I4/mcm", "property": "phonon-limited electrical resistivity", "method": {"name": "An attempt at harmonic phonons and their coupling to the electrons by linear response in r²SCAN, without spin–orbit coupling", "program": "dft", "known_error": "In our tests, several metals that have been made had an imaginary phonon in PBEsol, and of the 48 that didn't, three had one in r²SCAN."}, "values": {"resistivity_300K_microohm_cm": null}, "structure": {"cell": {"a": 8.096, "c": 15.789}, "sites": [["Sr", "4c", 0, 0, 0], ["Sr", "16l", 0.181, 0.681, 0.1398], ["Si", "4a", 0, 0, 0.25], ["Si", "8h", 0.3926, 0.8926, 0]], "relaxed_in": "r²SCAN", "starting_structure": "a measured one from the Crystallography Open Database"}, "ground_state": {"method": "r²SCAN", "program": "dft", "energy_above_hull_meV_per_atom": 2, "magnetic_order": "none"}, "notes_on_the_results": {"notes": ["No value is given. In r²SCAN it has an imaginary harmonic phonon, of 1.2i meV at q = (0, 0, 1) in the reciprocal axes of the cell that is given, which is small enough to be an error of the meshes or the functional. In that phonon, Sr has 89% of the atoms' mean square displacement and Si 11%. That displacement is 72% along c and 28% in the plane of a and b. Of the mean square motion between Sr and its nearest neighbours (Si), 2% is along the bonds and the rest across them. There were 2 runs, in which the phonons' mesh, the k-points and the Fermi surface's mesh stood for supercells of the following widths. At 11, 34 and 92 Å, a calculated phonon was imaginary, at 1.2i meV. At 11, 46 and 92 Å, the same happened."]}, "run_times": {"this_property": ["r²SCAN single point (16 atoms, 16 k-points): 8 s on 4 vCPUs (AMD EPYC).", "r²SCAN single point (16 atoms, 200 k-points): 11 s on 16 vCPUs (AMD EPYC).", "r²SCAN relaxation (16 atoms, 75 k-points, 2 steps): 7 s on 16 vCPUs (AMD EPYC).", "r²SCAN DFPT electron–phonon coupling with its ground state, Boltzmann resistivity and Eliashberg equations, completed despite an imaginary phonon, 2 runs (16 atoms, 4-point q-mesh, 2,048-point fine k- and q-mesh): 84 min (108 k-points) and 86 min (256 k-points) on 60 vCPUs (Intel Xeon).", "Together these used 170 vCPU-hours."]}}